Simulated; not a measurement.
{"formula": "MnGeAs2", "space_group": "I-42d", "property": "a calculation that gave no result", "of": "relaxed structure and ground state", "method": {"name": "OFR2", "program": "VASP 6.6.1", "in_general": "The crystal is relaxed with density functional theory in VASP, a plane-wave PAW code, using OFR2, a meta-GGA functional that takes the density's Laplacian in place of the orbitals' kinetic energy, with spin. DFT starts from a learned potential's guess (PET-MAD or PET-OMat) where that lies near the starting structure, and from the starting structure too where the guess goes far. A few collinear magnetic orders are tried wherever a moment survives, and the relaxation keeps the starting symmetry unless such an order lowers it. All this is at 0 K, for perfectly ordered crystals, without zero-point energy, spin–orbit coupling, a Hubbard U or long-range dispersion forces. VASP gives the energies, forces and stresses, and our own optimiser moves the atoms and the cell, with the stress corrected for the finite cutoff. In our tests 14 of 17 magnets with up to four atoms gave a result, for 4 to 38 core-hours each, and most larger ones hadn't after three hours on 16 CPUs. Its stress missed its energy's slope by enough to move the volumes of elemental H, Mn and Fe by 4 to 5%, and its forces on Zr were noisy by up to 0.08 eV/Å. Two elements that it doesn't take here converged in it to energies that seem too low by over 0.1 eV per atom, and a compound could do the same."}, "notes": ["Its times may leave out other runs that it had begun."], "structure": {"relaxed_in": null, "starting_structure": "a calculated one from the Alexandria database", "before_relaxation": {"space_group": "I-42d", "cell": {"a": 5.791, "c": 11.388}, "sites": [["Mn", "4a", 0, 0, 0], ["Ge", "4b", 0, 0, 0.5], ["As", "8d", 0.2445, 0.25, 0.125]]}}, "notes_on_the_results": {"notes": ["The electrons did not reach self-consistency."]}, "run_times": {"this_calculation": ["The learned potential PET-OMat, first guess at the structure, which DFT may not use (8 atoms): 14 s on 4 vCPUs (AMD EPYC).", "VASP, OFR2 single point (8 atoms, 32 k-points, spin-polarised, light settings): 8.9 min on 4 vCPUs (Intel Xeon).", "The learned potential PET-OMat, finite-difference Hessian to precondition DFT's relaxation (8 atoms): 11 s on 4 vCPUs (AMD EPYC).", "VASP, OFR2 relaxation, with its SCF unconverged, 2 runs (8 atoms, 5×5×5 k-mesh, spin-polarised): 44 min to 3.4 h each on 16 vCPUs (AMD EPYC).", "VASP, check of an input that wasn't run, unfinished: 2 s on 16 vCPUs (Intel Xeon).", "Together these used 67 vCPU-hours."]}}